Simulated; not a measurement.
{"formula": "CuGeSbO5", "space_group": "C2/c", "property": "spin–orbit splittings at the band edges", "method": {"name": "r²SCAN with spin–orbit coupling", "program": "dft", "known_error": "In our tests on 11 semiconductors with no atom heavier than tellurium, r²SCAN's split-off energies were typically 5% under the measured ones (in Carrier and Wei, arXiv:cond-mat/0403409), while its gaps are usually too narrow, and its spin splittings have had only one test against measurement (Sakano et al., arXiv:1205.3005)."}, "notes": ["The bands, and so the gap, were made self-consistent with spin–orbit coupling, with no atom moved.", "The crystal has an inversion, which with time reversal keeps every level twofold, so no band's spins are split.", "Coordinates of k are in the reciprocal axes of the conventional cell.", "The remaining notes are on the crystal's structure and ground state.", "r²SCAN binds monovalent Cu in oxides too weakly against divalent Cu and the metal, by about 0.1 eV for each Cu atom in our test against measurement. So it makes Cu₂O unstable against CuO and Cu, though the real one is stable.", "r²SCAN puts Cu's and Ag's filled d levels too high, so such a compound's gap is typically 0.8 to 1.5 eV too narrow, and can close."], "values": {"r²SCAN_gap_without_the_coupling_eV": 0.07, "r²SCAN_gap_with_the_coupling_eV": 0.07, "valence_top_at": "near k = (0.33, 0, 0.25)", "conduction_bottom_at": "near k = (0, 0.21, 0)", "valence_spin_splitting_meV": 0, "valence_spin_splitting_coefficient_α_eV_Å": 0, "conduction_spin_splitting_meV": 0, "conduction_spin_splitting_coefficient_α_eV_Å": 0}, "structure": {"cell": {"a": 6.121, "b": 9.282, "c": 7.301, "beta": 113.44}, "sites": [["Cu", "4e", 0, 0.3143, 0.25], ["Ge", "4e", 0, 0.7017, 0.25], ["Sb", "4a", 0, 0, 0], ["O", "4e", 0, 0.0811, 0.25], ["O", "8f", 0.1543, 0.1835, 0.6435], ["O", "8f", 0.1876, 0.4085, 0.9419]], "relaxed_in": "r²SCAN", "starting_structure": "a calculated one from the Alexandria database"}, "ground_state": {"method": "r²SCAN", "program": "dft", "energy_above_hull_meV_per_atom": 86, "magnetic_order": "none"}, "notes_on_the_results": {"notes": ["Without the coupling, neither edge is a threefold level that lies clear of the other bands, so no split-off energy is given."]}, "run_times": {"this_property": ["r²SCAN+SOC single point with band energies (16 atoms, 180 k-points, with a search for the band edges over many further k-points): 25 s on 16 vCPUs (AMD EPYC)."]}}